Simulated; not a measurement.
{"series": "Core levels of the products of the adsorption of the methylchlorosilanes on amorphous HfO₂ with 6.7 OH per nm²", "what_changes": "the number of Cl", "about": "These values are gathered from the members' own records, and the series may have further members that aren't given here. A pair of members is compared in the methods that have both. The methods disagree on it if two put it in opposite orders, each by more than any stated margin, and it's otherwise too close to tell if one is within that margin. Signs are counted likewise. A percentage is null where the mean size is within the margin. Agreement between methods doesn't show that they're right.", "quantities": [{"quantity": "Si 2p3/2 binding energy from the clean face's vacuum level, in eV", "methods_and_checks": ["Plane-wave PAW DFT in VASP 6.6.1, as the difference of total energies with and without a core hole, corrected on a surface for the hole's periodic images. Each functional takes the same structure, which r²SCAN+rVV10 in our DFT code relaxed, mostly from a learned potential's proposal. Each element's binding energies are tied to one measured line, so the functionals' agreement on their size shows little, and it's their changes between members that test them. The runs have a frozen core, and on our test molecules r²SCAN's 2p shifts of Al, Si, P and S were on average 6 to 7% larger than all-electron PySCF's, by up to 0.6 eV, and some metals' were off by as large a share or more. A small shift whose initial- and final-state parts nearly cancel can be off by a larger one. A member with unlike atoms of an element gives the sort that its note names. Unless the quantity names an element, that atom can be of another element from one member to the next, as the one that binds comes first. Outside metals each face has its own zero, its vacuum level, so a change of binding energy between faces includes that of their potentials, and spectra wouldn't show it as it stands. Members can differ in their site and coverage, and their own records have the known errors."], "members": [{"member": "SiMe2Cl2", "note": "2p3/2 of Si in C2H6ClSi, bonded to 2 C and Cl, and to O of the surface; its sort is unchecked against measurements", "r²SCAN": 106.17, "HSE06": 106.25, "PBEsol": 106.07}, {"member": "SiMeCl3", "note": "2p3/2 of Si in CH3Cl2Si, bonded to C and 2 Cl, and to O of the surface; its sort is unchecked against measurements", "r²SCAN": 107.28, "HSE06": 107.37, "PBEsol": 107.1}, {"member": "SiCl4", "note": "2p3/2 of Si in Cl3Si, bonded to 3 Cl, and to O of the surface; its sort is unchecked against measurements", "r²SCAN": 108.03, "HSE06": 108.12, "PBEsol": 107.77}], "agreement": {"margin": 0.1, "all methods": {"on_each_member's_sign": {"agree": 3, "disagree": 0}, "on_each_pair's_order": {"agree": 3, "disagree": 0}}, "HSE06 against r²SCAN": {"on_each_member's_sign": {"agree": 3, "disagree": 0}, "on_each_pair's_order": {"agree": 3, "disagree": 0}, "mean_difference": 0.0867, "mean_absolute_difference_as_percent_of_the_mean_size": 0.1, "mean_absolute_difference_in_changes_between_members_as_percent_of_their_mean_size": 0.5}, "PBEsol against r²SCAN": {"on_each_member's_sign": {"agree": 3, "disagree": 0}, "on_each_pair's_order": {"agree": 3, "disagree": 0}, "mean_difference": -0.18, "mean_absolute_difference_as_percent_of_the_mean_size": 0.2, "mean_absolute_difference_in_changes_between_members_as_percent_of_their_mean_size": 8.6}}}, {"quantity": "shift of the named atom's line from the free molecule's, in eV", "methods_and_checks": ["Plane-wave PAW DFT in VASP 6.6.1, as the difference of total energies with and without a core hole, corrected on a surface for the hole's periodic images. Each functional takes the same structure, which r²SCAN+rVV10 in our DFT code relaxed, mostly from a learned potential's proposal. Each element's binding energies are tied to one measured line, so the functionals' agreement on their size shows little, and it's their changes between members that test them. The runs have a frozen core, and on our test molecules r²SCAN's 2p shifts of Al, Si, P and S were on average 6 to 7% larger than all-electron PySCF's, by up to 0.6 eV, and some metals' were off by as large a share or more. A small shift whose initial- and final-state parts nearly cancel can be off by a larger one. A member with unlike atoms of an element gives the sort that its note names. Unless the quantity names an element, that atom can be of another element from one member to the next, as the one that binds comes first. Outside metals each face has its own zero, its vacuum level, so a change of binding energy between faces includes that of their potentials, and spectra wouldn't show it as it stands. Members can differ in their site and coverage, and their own records have the known errors."], "members": [{"member": "SiMe2Cl2", "note": "2p3/2 of Si in C2H6ClSi, bonded to 2 C and Cl, and to O of the surface; counted from free SiMe2Cl2's Si bonded to 2 C and 2 Cl; its sort is unchecked against measurements", "r²SCAN": -1.89, "HSE06": -1.86, "PBEsol": -1.92}, {"member": "SiMeCl3", "note": "2p3/2 of Si in CH3Cl2Si, bonded to C and 2 Cl, and to O of the surface; counted from free SiMeCl3's Si bonded to C and 3 Cl; its sort is unchecked against measurements", "r²SCAN": -1.87, "HSE06": -1.85, "PBEsol": -1.91}, {"member": "SiCl4", "note": "2p3/2 of Si in Cl3Si, bonded to 3 Cl, and to O of the surface; counted from free SiCl4's Si bonded to 4 Cl; its sort is unchecked against measurements", "r²SCAN": -2.17, "HSE06": -2.16, "PBEsol": -2.22}], "agreement": {"margin": 0.1, "all methods": {"on_each_member's_sign": {"agree": 3, "disagree": 0}, "on_each_pair's_order": {"agree": 2, "disagree": 0, "too_close_to_tell": 1}}, "HSE06 against r²SCAN": {"on_each_member's_sign": {"agree": 3, "disagree": 0}, "on_each_pair's_order": {"agree": 2, "disagree": 0, "too_close_to_tell": 1}, "mean_difference": 0.02, "mean_absolute_difference_as_percent_of_the_mean_size": 1.0, "mean_absolute_difference_in_changes_between_members_as_percent_of_their_mean_size": 6.7}, "PBEsol against r²SCAN": {"on_each_member's_sign": {"agree": 3, "disagree": 0}, "on_each_pair's_order": {"agree": 2, "disagree": 0, "too_close_to_tell": 1}, "mean_difference": -0.04, "mean_absolute_difference_as_percent_of_the_mean_size": 2.0, "mean_absolute_difference_in_changes_between_members_as_percent_of_their_mean_size": 6.7}}}, {"quantity": "Cl 2p3/2 binding energy from the clean face's vacuum level, in eV", "methods_and_checks": ["Plane-wave PAW DFT in VASP 6.6.1, as the difference of total energies with and without a core hole, corrected on a surface for the hole's periodic images. Each functional takes the same structure, which r²SCAN+rVV10 in our DFT code relaxed, mostly from a learned potential's proposal. Each element's binding energies are tied to one measured line, so the functionals' agreement on their size shows little, and it's their changes between members that test them. The runs have a frozen core, and on our test molecules r²SCAN's 2p shifts of Al, Si, P and S were on average 6 to 7% larger than all-electron PySCF's, by up to 0.6 eV, and some metals' were off by as large a share or more. A small shift whose initial- and final-state parts nearly cancel can be off by a larger one. A member with unlike atoms of an element gives the sort that its note names. Unless the quantity names an element, that atom can be of another element from one member to the next, as the one that binds comes first. Outside metals each face has its own zero, its vacuum level, so a change of binding energy between faces includes that of their potentials, and spectra wouldn't show it as it stands. Members can differ in their site and coverage, and their own records have the known errors."], "members": [{"member": "SiMe2Cl2", "note": "2p3/2 of Cl, bonded to Hf of the surface; its sort is unchecked against measurements", "r²SCAN": 202.81, "HSE06": 202.85, "PBEsol": 202.85}, {"member": "SiMeCl3", "note": "2p3/2 of Cl, bonded to Hf of the surface; its sort is unchecked against measurements", "r²SCAN": 202.13, "HSE06": 202.13, "PBEsol": 202.15}, {"member": "SiCl4", "note": "2p3/2 of Cl, bonded to Hf of the surface; its sort is unchecked against measurements", "r²SCAN": 202.2, "HSE06": 202.2, "PBEsol": 202.23}], "agreement": {"margin": 0.1, "all methods": {"on_each_member's_sign": {"agree": 3, "disagree": 0}, "on_each_pair's_order": {"agree": 2, "disagree": 0, "too_close_to_tell": 1}}, "HSE06 against r²SCAN": {"on_each_member's_sign": {"agree": 3, "disagree": 0}, "on_each_pair's_order": {"agree": 2, "disagree": 0, "too_close_to_tell": 1}, "mean_difference": 0.0133, "mean_absolute_difference_as_percent_of_the_mean_size": 0.0, "mean_absolute_difference_in_changes_between_members_as_percent_of_their_mean_size": 5.9}, "PBEsol against r²SCAN": {"on_each_member's_sign": {"agree": 3, "disagree": 0}, "on_each_pair's_order": {"agree": 2, "disagree": 0, "too_close_to_tell": 1}, "mean_difference": 0.03, "mean_absolute_difference_as_percent_of_the_mean_size": 0.0, "mean_absolute_difference_in_changes_between_members_as_percent_of_their_mean_size": 2.9}}}, {"quantity": "C 1s binding energy from the clean face's vacuum level, in eV", "methods_and_checks": ["Plane-wave PAW DFT in VASP 6.6.1, as the difference of total energies with and without a core hole, corrected on a surface for the hole's periodic images. Each functional takes the same structure, which r²SCAN+rVV10 in our DFT code relaxed, mostly from a learned potential's proposal. Each element's binding energies are tied to one measured line, so the functionals' agreement on their size shows little, and it's their changes between members that test them. The runs have a frozen core, and on our test molecules r²SCAN's 2p shifts of Al, Si, P and S were on average 6 to 7% larger than all-electron PySCF's, by up to 0.6 eV, and some metals' were off by as large a share or more. A small shift whose initial- and final-state parts nearly cancel can be off by a larger one. A member with unlike atoms of an element gives the sort that its note names. Unless the quantity names an element, that atom can be of another element from one member to the next, as the one that binds comes first. Outside metals each face has its own zero, its vacuum level, so a change of binding energy between faces includes that of their potentials, and spectra wouldn't show it as it stands. Members can differ in their site and coverage, and their own records have the known errors."], "members": [{"member": "SiMe2Cl2", "note": "1s of C in C2H6ClSi, bonded to 3 H and Si; its sort is unchecked against measurements", "r²SCAN": 288.8, "HSE06": 288.87, "PBEsol": 288.81}, {"member": "SiMeCl3", "note": "1s of C in CH3Cl2Si, bonded to 3 H and Si; its sort is unchecked against measurements", "r²SCAN": 289.02, "HSE06": 289.08, "PBEsol": 289.01}], "agreement": {"margin": 0.1, "all methods": {"on_each_member's_sign": {"agree": 2, "disagree": 0}, "on_each_pair's_order": {"agree": 1, "disagree": 0}}, "HSE06 against r²SCAN": {"on_each_member's_sign": {"agree": 2, "disagree": 0}, "on_each_pair's_order": {"agree": 1, "disagree": 0}, "mean_difference": 0.065, "mean_absolute_difference_as_percent_of_the_mean_size": 0.0, "mean_absolute_difference_in_changes_between_members_as_percent_of_their_mean_size": 4.5}, "PBEsol against r²SCAN": {"on_each_member's_sign": {"agree": 2, "disagree": 0}, "on_each_pair's_order": {"agree": 1, "disagree": 0}, "mean_difference": 0.0, "mean_absolute_difference_as_percent_of_the_mean_size": 0.0, "mean_absolute_difference_in_changes_between_members_as_percent_of_their_mean_size": 9.1}}}, {"quantity": "shift from the substrate's own line, of a surface atom that the species has changed, in eV", "methods_and_checks": ["Plane-wave PAW DFT in VASP 6.6.1, as the difference of total energies with and without a core hole, corrected on a surface for the hole's periodic images. Each functional takes the same structure, which r²SCAN+rVV10 in our DFT code relaxed, mostly from a learned potential's proposal. Each element's binding energies are tied to one measured line, so the functionals' agreement on their size shows little, and it's their changes between members that test them. The runs have a frozen core, and on our test molecules r²SCAN's 2p shifts of Al, Si, P and S were on average 6 to 7% larger than all-electron PySCF's, by up to 0.6 eV, and some metals' were off by as large a share or more. A small shift whose initial- and final-state parts nearly cancel can be off by a larger one. A member with unlike atoms of an element gives the sort that its note names. Unless the quantity names an element, that atom can be of another element from one member to the next, as the one that binds comes first. Outside metals each face has its own zero, its vacuum level, so a change of binding energy between faces includes that of their potentials, and spectra wouldn't show it as it stands. Members can differ in their site and coverage, and their own records have the known errors."], "members": [{"member": "SiMe2Cl2", "note": "4f7/2 of surface Hf bonded to 6 O, and to Cl of the species; its sort is unchecked against measurements", "r²SCAN": 0.89, "HSE06": 0.95, "PBEsol": 0.8}, {"member": "SiMeCl3", "note": "4f7/2 of surface Hf bonded to 6 O, and to Cl of the species; its sort is unchecked against measurements", "r²SCAN": 0.29, "HSE06": 0.3, "PBEsol": 0.25}, {"member": "SiCl4", "note": "4f7/2 of surface Hf bonded to 6 O, and to Cl of the species; its sort is unchecked against measurements", "r²SCAN": 0.33, "HSE06": 0.35, "PBEsol": 0.3}], "agreement": {"margin": 0.1, "all methods": {"on_each_member's_sign": {"agree": 3, "disagree": 0}, "on_each_pair's_order": {"agree": 2, "disagree": 0, "too_close_to_tell": 1}}, "HSE06 against r²SCAN": {"on_each_member's_sign": {"agree": 3, "disagree": 0}, "on_each_pair's_order": {"agree": 2, "disagree": 0, "too_close_to_tell": 1}, "mean_difference": 0.03, "mean_absolute_difference_as_percent_of_the_mean_size": 6.0, "mean_absolute_difference_in_changes_between_members_as_percent_of_their_mean_size": 8.3}, "PBEsol against r²SCAN": {"on_each_member's_sign": {"agree": 3, "disagree": 0}, "on_each_pair's_order": {"agree": 2, "disagree": 0, "too_close_to_tell": 1}, "mean_difference": -0.0533, "mean_absolute_difference_as_percent_of_the_mean_size": 10.6, "mean_absolute_difference_in_changes_between_members_as_percent_of_their_mean_size": 10.0}}}]}